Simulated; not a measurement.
{"formula": "K3SiF7", "space_group": "P4/mbm", "property": "dielectric response", "method": {"name": "r²SCAN perturbation theory, at 0 K", "program": "dft", "known_error": "In our tests against measurements, in r²SCAN, electronic permittivities of main-group and closed-shell compounds were typically 4% too high (65 crystals), and static ones under 20 were 4% off (85, mostly measured at room temperature)."}, "notes": ["The indices and the reflectance, at normal incidence, hold well below the gap and above the vibrations, and the polarisability is by Clausius and Mossotti's relation. A single permittivity is a mean over directions, and the single index and the reflectance follow from the mean electronic permittivity. The principal indices are listed lowest first, and the birefringence is their spread.", "Tensors have x along a and y in the plane of a and b, and a Born tensor is that of the atom at its site's listed position, with a row for each direction of the field. An element's sites are numbered in the structure's order.", "The listed frequencies are harmonic, at Γ and transverse, with each degenerate set given once. Stability away from Γ wasn't calculated.", "The remaining notes are on the crystal's structure and ground state.", "The gap of a halide in r²SCAN is typically 25 to 35% too narrow, by our tests."], "caution": "Some of these results are doubtful; see the notes after them.", "values": {"static_permittivity": 7.49, "electronic_permittivity": 1.93, "ionic_permittivity": 5.56, "refractive_index": 1.39, "principal_refractive_indices": [1.388, 1.388, 1.395], "birefringence": 0.007, "reflectance_below_the_gap": 0.027, "electronic_polarisability_Å3_per_formula_unit": 9.09, "static_permittivity_tensor": [[8.2, 0, 0], [0, 8.2, 0], [0, 0, 6.09]], "electronic_permittivity_tensor": [[1.93, 0, 0], [0, 1.93, 0], [0, 0, 1.95]], "born_charges_e": [{"site": "K1", "mean": 1.18, "tensor": [[1.18, 0.01, 0], [-0.01, 1.18, 0], [0, 0, 1.18]]}, {"site": "K2", "mean": 1.18, "tensor": [[1.16, 0.04, 0], [0.04, 1.16, 0], [0, 0, 1.2]]}, {"site": "Si", "mean": 3.4, "tensor": [[3.34, 0.01, 0], [0.01, 3.34, 0], [0, 0, 3.52]]}, {"site": "F1", "mean": -1.13, "tensor": [[-1.13, 0.01, 0], [-0.01, -1.13, 0], [0, 0, -1.14]]}, {"site": "F2", "mean": -0.96, "tensor": [[-1.02, -0.23, 0], [-0.23, -1.02, 0], [0, 0, -0.84]]}, {"site": "F3", "mean": -0.97, "tensor": [[-0.92, -0.14, 0.2], [-0.14, -0.92, 0.2], [0.21, 0.21, -1.07]]}], "infrared_active_frequencies_cm-1": [69, 83, 101, 113, 114, 137, 149, 162, 179, 180, 259, 290, 474, 479, 488, 724, 729, 779], "permittivity_that_each_adds": [1.97, 0.38, 0.41, 0.0, 0.32, 0.28, 0.1, 1.08, 0.55, 0.03, 0.0, 0.0, 0.04, 0.03, 0.03, 0.22, 0.12, 0.0], "other_optical_frequencies_cm-1": [21, 48, 71, 89, 94, 101, 107, 136, 137, 147, 151, 153, 182, 254, 257, 274, 392, 398, 401, 402, 402, 488, 489, 496, 521, 663, 665, 727], "highest_polar_longitudinal_frequency_cm-1": 800}, "structure": {"cell": {"a": 7.623, "c": 5.521}, "sites": [["K", "2a", 0, 0, 0], ["K", "4h", 0.1919, 0.6919, 0.5], ["Si", "2d", 0, 0.5, 0], ["F", "2b", 0, 0, 0.5], ["F", "4g", 0.1567, 0.6567, 0], ["F", "8k", 0.3899, 0.8899, 0.2191]], "relaxed_in": "r²SCAN", "starting_structure": "a calculated one from the Materials Project"}, "ground_state": {"method": "r²SCAN", "program": "dft", "energy_above_hull_meV_per_atom": 0, "magnetic_order": "none"}, "notes_on_the_results": {"notes": ["Of the 5.56 that the ions add to the mean permittivity, 1.97 comes from the vibration at 69 cm⁻¹ (kinetic energy 69% K and 26% F), 1.08 from that at 162 cm⁻¹ (64% K and 35% F) and 0.55 from that at 179 cm⁻¹ (73% K and 26% F). The polar vibrations' mean frequency, weighted by what each adds and taken over inverse squares, is 95 cm⁻¹.", "The lowest optical vibration's kinetic energy is 100% F, and the highest one's 62% Si and 38% F.", "The lowest vibration at Γ, at 21 cm⁻¹, is too near zero to tell whether the crystal would distort.", "The structure's symmetry forbids piezoelectricity."]}, "run_times": {"this_property": ["r²SCAN DFPT Γ-point phonons, permittivity and Born charges with their ground state (22 atoms, 36 k-points, further k-points of its own for the field's response): 22 s on 16 vCPUs (AMD EPYC)."]}}